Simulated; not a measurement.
{"formula": "Cs2MoBr2Cl4", "space_group": "I4/mmm", "property": "refractive index and optical absorption", "method": {"name": "r²SCAN+U+rVV10 by independent particles, moved to HSE06's gap, without excitons, local fields, phonons or spin–orbit coupling", "program": "dft", "known_error": "We have no test on magnets, and in our tests on 54 other crystals with direct gaps over 1.2 eV, it missed the refractive index measured below the gap by 3% on average."}, "notes": ["In a magnet one shift for all transitions is crude, and those within an ion's own shell, which colour many such crystals, are missing.", "The onsets share the error of HSE06's gap. In our one test on a magnet of a 4d or 5d metal HSE06's gap was about 2 eV wider than the measured one, and in 44 magnetic insulators of 3d metals it missed by 0.7 eV on average.", "The remaining notes are on the crystal's structure and ground state.", "r²SCAN+U+rVV10 can choose the wrong magnetic order, or give one to a crystal that really has none."], "caution": "Some of these results are doubtful; see the notes after them.", "structure": {"cell": {"a": 7.325, "c": 10.456}, "sites": [["Cs", "4d", 0, 0.5, 0.25], ["Mo", "2a", 0, 0, 0], ["Br", "4e", 0, 0, 0.248], ["Cl", "8h", 0.2304, 0.2304, 0]], "relaxed_in": "r²SCAN+U+rVV10 (U = 2.7 eV on Mo)", "starting_structure": "a calculated one, made by putting other elements into a structure from the Materials Project or the Crystallography Open Database and relaxing it with the learned potential PET-OMat"}, "values": {"refractive_index_at_long_wavelengths": 1.93, "electronic_permittivity": 3.74, "refractive_index_at_589_nm": 2.04, "refractive_index_at_589_nm_by_polarisation": {"across c": 2.06, "along c": 2.0}, "birefringence_at_long_wavelengths": 0.017, "birefringence_at_589_nm": 0.065, "abbe_number": null, "onset_of_direct_absorption_at_1_per_μm_eV": 2.86, "onset_above_band_gap_eV": 1.38, "onset_of_direct_absorption_at_10_per_μm_eV": 2.92, "direct_absorption_at_589_nm_per_μm": 0.073, "efficiency_of_an_ideal_solar_cell_0.5_μm_thick_by_direct_absorption_percent": 5.4}, "ground_state": {"method": "r²SCAN+U+rVV10", "program": "dft", "energy_above_hull_meV_per_atom": 0, "magnetic_order": "antiferromagnetic"}, "notes_on_the_results": {"notes": ["Every transition is moved up by 0.31 eV, which makes the least direct gap 1.48 eV, as in HSE06. That is also its band gap.", "The transition across r²SCAN+U+rVV10's least direct gap is forbidden or nearly so: its Kane energy 2|p|²/m is under 0.01 eV. The first transition at that point whose mean Kane energy is 1 eV or more lies 1.42 eV higher.", "Direct absorption that is under 1 per μm, but can still matter in a thick piece, begins at the least direct gap of 1.48 eV.", "Some polarisation reaches 1 per μm at 2.86 eV, and at 3.76 eV all of them do, a spread of 0.90 eV. By axis, it is first reached at 2.86 eV across c and 3.76 eV along c. In between, the strongest absorption falls back to 0.43 per μm, at 3.70 eV.", "Up to 8 eV, the mean ε₂, smoothed by 0.1 eV, has 5 peaks, of which the lowest in energy and the most prominent are 1.8 at 3.0 eV, 3.2 at 4.4 eV, 3.5 at 5.4 eV and 3.1 at 6.5 eV.", "Light of 589 nm lies above the direct gap, so the index there is the real part of a complex one, which we haven't tested and which can change fast with the wavelength. The mean index rises by 0.1189 from 656 to 486 nm, for an Abbe number of 8.8, which doesn't count, since the crystal absorbs at or near those wavelengths.", "Sunlight (AM1.5G) offers 29.5 mA/cm² above the band gap of 1.48 eV, of which a film 500 nm thick on a mirror, with no reflection at its front, absorbs 5.1. With only the radiative loss of a perfect absorber with that gap, a film's efficiency would be 5.4%.", "The remaining notes are on the crystal's structure and ground state.", "The gap in r²SCAN+U+rVV10 may be too narrow, but a U on Mo or W can also open a gap in a crystal that is really a metal."]}, "run_times": {"this_property": ["HSE06 single point with band energies (18 atoms, 18 k-points, bands at 4 k-points, spin-polarised): 25 s on 16 vCPUs (AMD EPYC).", "HSE06 single point with band energies (18 atoms, 18 k-points, bands at 4 k-points, spin-polarised): 27 s on 32 vCPUs (AMD EPYC).", "PBEsol+U single point, 2 runs (18 atoms, 4 k-points, spin-polarised): 10 to 11 s each on 4 vCPUs (Intel Xeon).", "PBEsol+U search for the lowest filling of the orbitals (18 atoms, 4 k-points, spin-polarised, light settings): 59 s on 4 vCPUs (Intel Xeon).", "r²SCAN+U+rVV10 single point with independent-particle optics (18 atoms, 72 k-points, 182 bands, k·p interpolation between the k-points, spin-polarised): 98 s on 16 vCPUs (Intel Xeon).", "r²SCAN+U+rVV10 single point with independent-particle optics (18 atoms, 72 k-points, 1 k-point for the optics, 39 empty bands, spin-polarised): 24 s on 16 vCPUs (AMD EPYC).", "Together these used 59 vCPU-minutes."]}}